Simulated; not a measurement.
{"material": "amorphous Al₂O₃ on monolayer MoTe₂", "family": "amorphous insulators on monolayer channels", "design": {"channel": "MoTe2", "host": "Al", "guest": null, "share": 0.2, "nitrogen": 0}, "what": "one periodic stack of amorphous Al₂O₃ and monolayer MoTe₂, with two interfaces", "formula": "Al68Mo12H8O106Te24", "method": "A stack is periodic, with one perfect trigonal prismatic sheet of 12 formula units between the two faces of a film of the insulator. The film was melted and quenched alone by the learned potential PET-MAD, with every mass set to 25 u, and four hydrogens on each face, which extra anions balance (two H₂O in an oxide). Restraints kept it within 21 Å, the anions apart, and each hydrogen on an anion near its face. That potential, with D3's dispersion, laid the sheet on the film and set the stack's height. Then r²SCAN+rVV10 relaxed its atoms for up to about eight steps at Γ, and r²SCAN at one other k-point lined up the sheet and the film's middle by the potentials at their atoms. The insulator's edges are medians over 6 cells of the glass alone, which PET-MAD quenched and r²SCAN relaxed. They are from PBE0 with 1/ε∞ of exact exchange, in one snapshot of PET-MAD's zero-point and 300 K vibrations. The sheet is cut from the 2H crystal, as r²SCAN+rVV10 relaxes that. Its edges are the free sheet's in HSE06, each moved as spin–orbit coupling moves r²SCAN's. The code is our DFT code, but for the crystal, the spin–orbit shifts and the glass's ε∞, which are VASP's.", "check_against_measurements": {"summary": "This method failed its check, against 20 barriers for holes by photoemission on MoS₂ and WS₂ of one or more layers. A change of insulator was 1.31 eV off (root mean square), where 0.5 was allowed and predicting no change gives 1.28. The values were 1.0 eV off, and the worst, one each of TiO₂ and ZnO, 2.5 eV. Three changes of channel on silica were 0.95 eV off, against 0.57. Six conduction edges by internal photoemission were from 0.4 eV too low to 1.4 eV too high. These figures are from before hydrogen was tethered to the anions in the melt. The channel's gap, which the barrier for electrons subtracts, is unchecked, as are the density, the permittivity and the bonds.", "properties": {}}, "caveats": ["The barriers rest on the dipoles of the film's faces, which the potential and the assumed amount of hydrogen set, and the standard errors leave that out. The potential feels no long-range field, and nothing keeps a film unpolarised. So a stack's barriers are for the film's middle, between faces whose own can differ by 2 eV. An insulator that is grown on a sheet may meet it quite differently, and its screening of the sheet's gap isn't included.", "A stack has a gap if r²SCAN gives it over 0.3 eV at its one k-point. The others are averaged in, and the mean is unsound if they are the majority.", "By our own rule, a cell is partly crystallised if its cations' strongest Bragg peak is over half a perfect crystal's. Glassy ones have 0.15 to 0.4 of it, and some lie between.", "The hybrid's gaps of these glasses can miss those of real films by about 2 eV either way. Silica's is 9.9 eV against a measured 8.9 (Afanas'ev and Stesmans, 2000).", "The quick quench leaves defects in some films, such as molecules of water, or silicon with under four anions."], "this_stack": {"electron_barrier_ev": 1.308, "hole_barrier_ev": 4.569, "r2scan_gap_at_one_k_point_ev": 1.514}, "mean_of_all_stacks": {"electron_barrier_ev": 1.482, "hole_barrier_ev": 4.395, "percent_with_a_gap": 100.0}, "partly_crystallised": false, "strongest_bragg_peak_of_the_cations": 0.149, "closest_pair_across_without_hydrogen": {"atoms": "Te–Al", "angstrom": 2.99}, "hydrogens_on_no_anion": 0, "oxygens_with_two_or_more_hydrogens": 0, "quench_ps": 14.1, "structure_from_learned_potential": {"lattice_angstrom": [[12.271, 0.0, 0.0], [-6.135, 10.627, 0.0], [0.0, 0.0, 26.065]], "sites_fractional": [["Mo", 0.2039, 0.6866, 0.0635], ["Te", 0.8703, 0.3491, 0.9943], ["Te", 0.8707, 0.3533, 0.132], ["Mo", 0.3701, 0.0187, 0.0638], ["Te", 0.0391, 0.6871, 0.9933], ["Te", 0.0365, 0.6868, 0.1314], ["Mo", 0.2046, 0.1866, 0.0641], ["Te", 0.8704, 0.8529, 0.9933], ["Te", 0.8704, 0.8527, 0.1315], ["Mo", 0.3712, 0.5189, 0.0651], ["Te", 0.0378, 0.1855, 0.9946], ["Te", 0.0363, 0.1845, 0.1327], ["Mo", 0.5377, 0.8517, 0.0637], ["Te", 0.2048, 0.5195, 0.9965], ["Te", 0.2035, 0.5199, 0.1334], ["Mo", 0.5368, 0.3513, 0.0636], ["Te", 0.2051, 0.021, 0.9944], ["Te", 0.2023, 0.018, 0.1324], ["Mo", 0.7046, 0.687, 0.0622], ["Te", 0.3701, 0.353, 0.9954], ["Te", 0.372, 0.3523, 0.1337], ["Mo", 0.87, 0.0188, 0.063], ["Te", 0.535, 0.6839, 0.9946], ["Te", 0.5397, 0.6858, 0.1331], ["Mo", 0.7042, 0.1841, 0.0643], ["Te", 0.3709, 0.8526, 0.9947], ["Te", 0.3714, 0.8527, 0.1322], ["Mo", 0.8736, 0.5194, 0.0614], ["Te", 0.5382, 0.1832, 0.996], ["Te", 0.5369, 0.1854, 0.1329], ["Mo", 0.0367, 0.8529, 0.0624], ["Te", 0.7033, 0.5175, 0.9938], ["Te", 0.7083, 0.5207, 0.1295], ["Mo", 0.0372, 0.3518, 0.064], ["Te", 0.7029, 0.018, 0.9945], ["Te", 0.7041, 0.0173, 0.1331], ["O", 0.1277, 0.5816, 0.8299], ["O", 0.0395, 0.5214, 0.7311], ["Al", 0.4477, 0.0118, 0.6952], ["Al", 0.7312, 0.0958, 0.4771], ["O", 0.715, 0.6629, 0.6737], ["Al", 0.2519, 0.095, 0.3858], ["O", 0.2476, 0.733, 0.2488], ["O", 0.9127, 0.5147, 0.2492], ["O", 0.405, 0.0287, 0.6317], ["O", 0.5043, 0.9606, 0.2681], ["O", 0.5854, 0.3124, 0.4811], ["O", 0.8982, 0.6157, 0.6127], ["Al", 0.8187, 0.9853, 0.3171], ["Al", 0.9113, 0.9679, 0.8059], ["O", 0.6317, 0.9278, 0.4844], ["Al", 0.4798, 0.9256, 0.4789], ["O", 0.0157, 0.3408, 0.6134], ["Al", 0.02, 0.7409, 0.5696], ["O", 0.033, 0.3785, 0.5096], ["Al", 0.9968, 0.5081, 0.4908], ["Al", 0.7968, 0.7881, 0.2733], ["O", 0.8738, 0.4144, 0.6627], ["O", 0.1126, 0.0654, 0.4227], ["O", 0.6833, 0.7223, 0.5682], ["O", 0.7475, 0.0304, 0.6522], ["Al", 0.2251, 0.1848, 0.6534], ["Al", 0.2283, 0.9601, 0.7716], ["O", 0.4153, 0.5968, 0.8463], ["O", 0.9022, 0.3912, 0.3503], ["Al", 0.9387, 0.5391, 0.3192], ["O", 0.1346, 0.9471, 0.3534], ["Al", 0.6053, 0.2901, 0.7466], ["O", 0.0484, 0.0825, 0.6503], ["O", 0.9284, 0.7434, 0.5159], ["Al", 0.3151, 0.5572, 0.316], ["Al", 0.432, 0.722, 0.8122], ["Al", 0.9705, 0.7611, 0.7617], ["O", 0.6201, 0.9013, 0.5772], ["O", 0.3865, 0.0866, 0.4105], ["Al", 0.9775, 0.7165, 0.4542], ["Al", 0.5253, 0.5139, 0.2714], ["Al", 0.8284, 0.0867, 0.7112], ["Al", 0.9248, 0.3119, 0.5578], ["O", 0.1562, 0.5052, 0.3227], ["O", 0.9378, 0.0562, 0.3636], ["O", 0.9453, 0.2971, 0.8234], ["O", 0.2642, 0.0815, 0.8176], ["O", 0.0564, 0.1249, 0.8117], ["Al", 0.58, 0.358, 0.5442], ["Al", 0.0596, 0.4379, 0.3742], ["Al", 0.2234, 0.8084, 0.5042], ["O", 0.5844, 0.7184, 0.4034], ["O", 0.7086, 0.5822, 0.4151], ["Al", 0.3151, 0.0203, 0.5755], ["O", 0.7981, 0.1578, 0.5446], ["Al", 0.7809, 0.5522, 0.2481], ["Al", 0.3441, 0.6299, 0.52], ["O", 0.3628, 0.9768, 0.5048], ["O", 0.2803, 0.5533, 0.576], ["O", 0.8939, 0.0001, 0.7367], ["Al", 0.8783, 0.4816, 0.7241], ["O", 0.6089, 0.1324, 0.3498], ["O", 0.38, 0.5025, 0.2702], ["O", 0.7912, 0.5344, 0.3164], ["Al", 0.5644, 0.5254, 0.7029], ["O", 0.0488, 0.6742, 0.3481], ["O", 0.2419, 0.3177, 0.6132], ["Al", 0.9955, 0.944, 0.379], ["O", 0.3249, 0.6956, 0.7583], ["O", 0.8767, 0.98, 0.5679], ["O", 0.8849, 0.0694, 0.4673], ["O", 0.8895, 0.545, 0.4557], ["O", 0.3264, 0.1804, 0.4839], ["O", 0.1841, 0.8607, 0.5636], ["Al", 0.817, 0.4507, 0.6067], ["Al", 0.2105, 0.177, 0.7794], ["O", 0.161, 0.0403, 0.7345], ["Al", 0.717, 0.4602, 0.4571], ["O", 0.5835, 0.0973, 0.4729], ["O", 0.9477, 0.8502, 0.8061], ["O", 0.1986, 0.2883, 0.4877], ["O", 0.5076, 0.5116, 0.6373], ["O", 0.126, 0.7846, 0.7714], ["O", 0.5467, 0.7428, 0.6575], ["Al", 0.454, 0.014, 0.3768], ["O", 0.7733, 0.3466, 0.7598], ["Al", 0.4464, 0.5819, 0.4359], ["O", 0.4336, 0.552, 0.7244], ["O", 0.3021, 0.2387, 0.3602], ["Al", 0.6572, 0.9389, 0.8016], ["O", 0.6925, 0.3687, 0.3963], ["O", 0.2054, 0.4216, 0.7852], ["O", 0.5639, 0.1801, 0.6932], ["Al", 0.3146, 0.4394, 0.8355], ["Al", 0.5094, 0.2069, 0.6307], ["Al", 0.4601, 0.1443, 0.4813], ["Al", 0.5328, 0.8125, 0.3717], ["O", 0.1803, 0.394, 0.8781], ["O", 0.3628, 0.9714, 0.7498], ["O", 0.857, 0.7118, 0.2399], ["O", 0.4992, 0.6678, 0.5005], ["O", 0.1814, 0.4549, 0.6784], ["O", 0.7619, 0.803, 0.4826], ["O", 0.9232, 0.8097, 0.4208], ["O", 0.8052, 0.1894, 0.4189], ["O", 0.0669, 0.3069, 0.4042], ["O", 0.8774, 0.6198, 0.7269], ["O", 0.2955, 0.5257, 0.4679], ["Al", 0.0395, 0.9942, 0.5916], ["Al", 0.7509, 0.2702, 0.3779], ["Al", 0.5891, 0.8968, 0.6427], ["O", 0.4531, 0.3944, 0.5453], ["O", 0.237, 0.267, 0.7179], ["O", 0.6494, 0.359, 0.6056], ["O", 0.0853, 0.5094, 0.4347], ["O", 0.7806, 0.952, 0.836], ["Al", 0.6744, 0.4806, 0.3612], ["O", 0.6629, 0.9346, 0.3398], ["Al", 0.0106, 0.3947, 0.6806], ["O", 0.8716, 0.4188, 0.5492], ["Al", 0.4597, 0.7254, 0.7159], ["O", 0.4678, 0.1805, 0.5599], ["O", 0.3343, 0.3118, 0.8176], ["Al", 0.7502, 0.7437, 0.4072], ["O", 0.4155, 0.7303, 0.323], ["O", 0.9225, 0.2511, 0.7167], ["Al", 0.6362, 0.0432, 0.3031], ["Al", 0.3649, 0.3404, 0.4889], ["O", 0.7269, 0.0818, 0.7634], ["O", 0.6265, 0.6863, 0.2743], ["Al", 0.1648, 0.1297, 0.4824], ["Al", 0.1859, 0.4235, 0.6117], ["Al", 0.4028, 0.3754, 0.6079], ["O", 0.0813, 0.6557, 0.5234], ["O", 0.4515, 0.4362, 0.4381], ["O", 0.9708, 0.8343, 0.7033], ["O", 0.601, 0.4215, 0.7265], ["O", 0.8023, 0.1289, 0.2935], ["O", 0.5679, 0.7915, 0.7682], ["Al", 0.269, 0.4252, 0.7246], ["O", 0.8197, 0.8263, 0.3441], ["O", 0.4428, 0.2521, 0.9013], ["O", 0.488, 0.8922, 0.6888], ["Al", 0.0146, 0.9892, 0.7046], ["Al", 0.159, 0.6523, 0.7705], ["Al", 0.9359, 0.1584, 0.4105], ["Al", 0.3961, 0.3929, 0.3716], ["O", 0.3189, 0.8936, 0.3414], ["Al", 0.6163, 0.6679, 0.6265], ["O", 0.2109, 0.074, 0.6004], ["O", 0.3619, 0.5168, 0.3744], ["Al", 0.8778, 0.7115, 0.6614], ["O", 0.4743, 0.8959, 0.4095], ["Al", 0.7671, 0.6808, 0.5256], ["Al", 0.7767, 0.033, 0.5847], ["Al", 0.162, 0.8193, 0.3689], ["O", 0.5348, 0.4547, 0.3343], ["Al", 0.1427, 0.3956, 0.462], ["O", 0.504, 0.8874, 0.8365], ["Al", 0.6306, 0.8054, 0.5217], ["Al", 0.837, 0.2499, 0.7755], ["O", 0.967, 0.833, 0.6083], ["Al", 0.9, 0.9557, 0.5019], ["O", 0.5288, 0.2276, 0.8024], ["Al", 0.0923, 0.4277, 0.8286], ["O", 0.6998, 0.5196, 0.5203], ["O", 0.1451, 0.8027, 0.4407], ["O", 0.0574, 0.0099, 0.5209], ["O", 0.6201, 0.4734, 0.2368], ["O", 0.8348, 0.9385, 0.2571], ["Al", 0.3675, 0.8293, 0.2895], ["O", 0.3999, 0.2578, 0.6473], ["Al", 0.4072, 0.2179, 0.8371], ["O", 0.3512, 0.773, 0.5036], ["H", 0.5758, 0.7254, 0.2782], ["H", 0.849, 0.1688, 0.2627], ["H", 0.9829, 0.5527, 0.2262], ["H", 0.2299, 0.7712, 0.2202], ["H", 0.4607, 0.9311, 0.8246], ["H", 0.193, 0.4334, 0.9115], ["H", 0.0316, 0.1873, 0.8199], ["H", 0.5323, 0.2937, 0.9061]]}, "structure_after_r2scan": {"lattice_angstrom": [[12.271, 0.0, 0.0], [-6.135, 10.627, 0.0], [0.0, 0.0, 26.065]], "sites_fractional": [["Mo", 0.2752, 0.713, 0.0629], ["Te", 0.9421, 0.3756, 0.9929], ["Te", 0.9425, 0.3762, 0.1319], ["Mo", 0.4412, 0.0424, 0.063], ["Te", 0.108, 0.7113, 0.9933], ["Te", 0.1067, 0.71, 0.1309], ["Mo", 0.2747, 0.2112, 0.0629], ["Te", 0.9403, 0.8773, 0.9933], ["Te", 0.9419, 0.8792, 0.1336], ["Mo", 0.4438, 0.5445, 0.0645], ["Te", 0.1075, 0.2085, 0.994], ["Te", 0.1079, 0.2098, 0.1324], ["Mo", 0.6063, 0.8764, 0.0636], ["Te", 0.2771, 0.5451, 0.9962], ["Te", 0.2742, 0.5445, 0.1323], ["Mo", 0.6044, 0.375, 0.0632], ["Te", 0.2723, 0.0419, 0.9945], ["Te", 0.2736, 0.0427, 0.1317], ["Mo", 0.7768, 0.7145, 0.0638], ["Te", 0.4404, 0.3793, 0.9941], ["Te", 0.4394, 0.3752, 0.133], ["Mo", 0.9414, 0.0428, 0.0632], ["Te", 0.6087, 0.7109, 0.9947], ["Te", 0.6095, 0.712, 0.1334], ["Mo", 0.7755, 0.2117, 0.063], ["Te", 0.442, 0.8777, 0.9935], ["Te", 0.4404, 0.8768, 0.1328], ["Mo", 0.9438, 0.5421, 0.0619], ["Te", 0.6086, 0.2102, 0.9949], ["Te", 0.6074, 0.2097, 0.1323], ["Mo", 0.1041, 0.8757, 0.0631], ["Te", 0.7741, 0.5442, 0.9949], ["Te", 0.7763, 0.5426, 0.1293], ["Mo", 0.107, 0.3752, 0.063], ["Te", 0.7738, 0.0431, 0.9945], ["Te", 0.7745, 0.0444, 0.1322], ["O", 0.1146, 0.5763, 0.8303], ["O", 0.0239, 0.5146, 0.7314], ["Al", 0.4328, 0.0074, 0.6922], ["Al", 0.7173, 0.0922, 0.4772], ["O", 0.6991, 0.656, 0.6729], ["Al", 0.2384, 0.0932, 0.3855], ["O", 0.2413, 0.7277, 0.2475], ["O", 0.9014, 0.5107, 0.2485], ["O", 0.3954, 0.025, 0.6281], ["O", 0.4898, 0.9625, 0.2714], ["O", 0.5714, 0.3104, 0.4796], ["O", 0.8837, 0.6106, 0.6121], ["Al", 0.8076, 0.986, 0.3159], ["Al", 0.8982, 0.9635, 0.8065], ["O", 0.6171, 0.9245, 0.4843], ["Al", 0.466, 0.9234, 0.478], ["O", 0.002, 0.3362, 0.6137], ["Al", 0.0056, 0.7363, 0.5691], ["O", 0.019, 0.3742, 0.5096], ["Al", 0.982, 0.5041, 0.4909], ["Al", 0.7861, 0.7868, 0.2731], ["O", 0.8596, 0.4093, 0.6622], ["O", 0.0987, 0.0636, 0.4222], ["O", 0.6667, 0.7161, 0.5681], ["O", 0.7327, 0.0246, 0.6529], ["Al", 0.2108, 0.1789, 0.6538], ["Al", 0.2089, 0.9515, 0.7698], ["O", 0.4027, 0.5853, 0.8461], ["O", 0.8895, 0.389, 0.3498], ["Al", 0.9251, 0.5363, 0.3175], ["O", 0.1206, 0.9445, 0.3536], ["Al", 0.5892, 0.2838, 0.7453], ["O", 0.0331, 0.0775, 0.6498], ["O", 0.9139, 0.7398, 0.5155], ["Al", 0.3035, 0.5568, 0.3152], ["Al", 0.4179, 0.7122, 0.8141], ["Al", 0.9525, 0.7536, 0.761], ["O", 0.6073, 0.8962, 0.5774], ["O", 0.3731, 0.0835, 0.4093], ["Al", 0.9626, 0.7133, 0.4535], ["Al", 0.5147, 0.5132, 0.2698], ["Al", 0.811, 0.0803, 0.7125], ["Al", 0.9115, 0.3072, 0.5579], ["O", 0.1447, 0.5043, 0.3232], ["O", 0.925, 0.0553, 0.3632], ["O", 0.9313, 0.2929, 0.8237], ["O", 0.2468, 0.071, 0.8161], ["O", 0.043, 0.12, 0.8113], ["Al", 0.5661, 0.3556, 0.5427], ["Al", 0.0465, 0.4364, 0.3741], ["Al", 0.2086, 0.8043, 0.5037], ["O", 0.5723, 0.718, 0.4035], ["O", 0.6964, 0.5804, 0.4134], ["Al", 0.3009, 0.0165, 0.5737], ["O", 0.7849, 0.1527, 0.5448], ["Al", 0.7719, 0.5518, 0.2439], ["Al", 0.3294, 0.6264, 0.5199], ["O", 0.3479, 0.9739, 0.5039], ["O", 0.2659, 0.5495, 0.5763], ["O", 0.8775, 0.9942, 0.737], ["Al", 0.8627, 0.4752, 0.7239], ["O", 0.5981, 0.1326, 0.3504], ["O", 0.3684, 0.4999, 0.2705], ["O", 0.7779, 0.5307, 0.3135], ["Al", 0.5481, 0.5198, 0.7028], ["O", 0.0317, 0.6706, 0.3485], ["O", 0.2265, 0.3119, 0.6133], ["Al", 0.9811, 0.9417, 0.3784], ["O", 0.3104, 0.6895, 0.7597], ["O", 0.8626, 0.9746, 0.5672], ["O", 0.8698, 0.0643, 0.4666], ["O", 0.8754, 0.5422, 0.456], ["O", 0.3127, 0.1784, 0.4822], ["O", 0.1695, 0.8569, 0.5627], ["Al", 0.8028, 0.4458, 0.6063], ["Al", 0.1968, 0.1702, 0.7796], ["O", 0.1434, 0.0348, 0.7335], ["Al", 0.7029, 0.4582, 0.4558], ["O", 0.5699, 0.0949, 0.4733], ["O", 0.9338, 0.8454, 0.8052], ["O", 0.185, 0.2863, 0.4874], ["O", 0.4903, 0.5061, 0.6373], ["O", 0.1077, 0.7762, 0.7707], ["O", 0.5332, 0.7383, 0.6585], ["Al", 0.4398, 0.0113, 0.3746], ["O", 0.7571, 0.3401, 0.7594], ["Al", 0.4328, 0.5805, 0.4355], ["O", 0.4195, 0.5477, 0.7252], ["O", 0.2897, 0.2378, 0.3604], ["Al", 0.6428, 0.9332, 0.805], ["O", 0.6813, 0.3684, 0.3952], ["O", 0.1909, 0.412, 0.7866], ["O", 0.5496, 0.1757, 0.6911], ["Al", 0.2991, 0.4283, 0.8375], ["Al", 0.4956, 0.2026, 0.6287], ["Al", 0.4466, 0.142, 0.4806], ["Al", 0.5216, 0.8119, 0.3708], ["O", 0.1661, 0.3898, 0.8798], ["O", 0.3375, 0.964, 0.7426], ["O", 0.8491, 0.7126, 0.2408], ["O", 0.4845, 0.6648, 0.5003], ["O", 0.1665, 0.448, 0.6794], ["O", 0.7469, 0.7994, 0.483], ["O", 0.9095, 0.8096, 0.4218], ["O", 0.7927, 0.1887, 0.4196], ["O", 0.0534, 0.3047, 0.404], ["O", 0.861, 0.6129, 0.726], ["O", 0.281, 0.5232, 0.4675], ["Al", 0.0256, 0.9898, 0.5911], ["Al", 0.7389, 0.269, 0.3778], ["Al", 0.5744, 0.8914, 0.6425], ["O", 0.4381, 0.3904, 0.5445], ["O", 0.2262, 0.263, 0.7184], ["O", 0.6352, 0.3556, 0.6042], ["O", 0.0704, 0.5057, 0.4349], ["O", 0.7695, 0.9485, 0.8373], ["Al", 0.6631, 0.4791, 0.3589], ["O", 0.6524, 0.9351, 0.3396], ["Al", 0.9957, 0.3884, 0.6812], ["O", 0.8574, 0.4137, 0.549], ["Al", 0.4446, 0.7236, 0.7167], ["O", 0.4537, 0.1785, 0.5577], ["O", 0.3191, 0.3003, 0.8207], ["Al", 0.7364, 0.7414, 0.4064], ["O", 0.4043, 0.7298, 0.3226], ["O", 0.9054, 0.2447, 0.7172], ["Al", 0.6262, 0.045, 0.3031], ["Al", 0.3514, 0.3384, 0.4876], ["O", 0.7114, 0.0758, 0.7655], ["O", 0.6157, 0.6852, 0.276], ["Al", 0.151, 0.1276, 0.482], ["Al", 0.1721, 0.4192, 0.6122], ["Al", 0.3872, 0.37, 0.6072], ["O", 0.0672, 0.6513, 0.5237], ["O", 0.4388, 0.4354, 0.4373], ["O", 0.9522, 0.8281, 0.7029], ["O", 0.5869, 0.4163, 0.7252], ["O", 0.7913, 0.1291, 0.2922], ["O", 0.551, 0.7914, 0.7691], ["Al", 0.2557, 0.4205, 0.7258], ["O", 0.8088, 0.825, 0.3444], ["O", 0.4246, 0.2111, 0.9024], ["O", 0.4711, 0.8858, 0.6877], ["Al", 0.9972, 0.9835, 0.7041], ["Al", 0.1442, 0.6465, 0.7709], ["Al", 0.9226, 0.1561, 0.4105], ["Al", 0.3844, 0.3928, 0.3701], ["O", 0.3022, 0.8883, 0.3412], ["Al", 0.6, 0.6623, 0.6264], ["O", 0.1966, 0.0687, 0.6003], ["O", 0.3508, 0.5171, 0.3739], ["Al", 0.8622, 0.7056, 0.6607], ["O", 0.4624, 0.8953, 0.4083], ["Al", 0.753, 0.6779, 0.5257], ["Al", 0.7639, 0.0284, 0.5853], ["Al", 0.1469, 0.8158, 0.3686], ["O", 0.5226, 0.4513, 0.3327], ["Al", 0.1285, 0.3932, 0.4618], ["O", 0.4963, 0.869, 0.8444], ["Al", 0.6163, 0.802, 0.5214], ["Al", 0.8214, 0.2445, 0.7766], ["O", 0.953, 0.8284, 0.6078], ["Al", 0.8869, 0.9513, 0.501], ["O", 0.5112, 0.2198, 0.8004], ["Al", 0.0789, 0.4224, 0.8302], ["O", 0.6851, 0.5171, 0.5191], ["O", 0.1301, 0.7986, 0.4405], ["O", 0.0443, 0.0073, 0.5205], ["O", 0.6106, 0.4771, 0.2338], ["O", 0.8234, 0.9366, 0.257], ["Al", 0.3539, 0.8271, 0.2892], ["O", 0.3855, 0.2525, 0.6461], ["Al", 0.3904, 0.2025, 0.8378], ["O", 0.3371, 0.7701, 0.5031], ["H", 0.565, 0.7253, 0.2763], ["H", 0.8368, 0.1707, 0.2616], ["H", 0.9641, 0.5242, 0.2233], ["H", 0.1913, 0.7496, 0.2263], ["H", 0.4885, 0.8881, 0.8796], ["H", 0.1822, 0.4292, 0.9133], ["H", 0.019, 0.1825, 0.8202], ["H", 0.5086, 0.2258, 0.9076]]}, "definitions": "The barrier for holes is the channel's valence edge less the insulator's, and that for electrons is the insulator's conduction edge less the channel's. By our own rule, the glass's valence edge passes over one filled level for every 20 anions, which in oxides usually puts it 0.2 to 0.7 eV under the highest, and with nitrogen can put it further. Its conduction edge passes over up to as many empty levels that are spread over fewer than ten atoms.", "run_times": ["r²SCAN and HSE06 on the channel in our DFT code, 2 runs (3 to 12 atoms): 17 to 235 s each on 16 vCPUs (AMD EPYC, Intel Xeon).", "melt, quench and vibrations of the glass with PET-MAD, 6 runs (125 atoms): 1,840 to 2,189 s each on 4 vCPUs (Intel Xeon).", "r²SCAN relaxation of the glass in our DFT code, 6 runs (125 atoms): 111 to 282 s each on 16 vCPUs (AMD EPYC, Intel Xeon).", "levels of the glass in our DFT code, once with HSE06 and twice with dielectric-dependent PBE0, 6 runs (125 atoms): 141 to 354 s each on 16 vCPUs (AMD EPYC, Intel Xeon).", "melt and quench of the film with PET-MAD, 16 runs (182 atoms): 1,233 to 3,356 s each on 4 vCPUs (AMD EPYC, Intel Xeon).", "relaxation of the sheet on the film with PET-MAD and D3, 16 runs (218 atoms): 474 to 2,019 s each on 4 vCPUs (AMD EPYC, Intel Xeon).", "r²SCAN+rVV10 relaxation of the stack in our DFT code, 16 runs (218 atoms): 85 to 176 s each on 16 vCPUs (AMD EPYC, Intel Xeon)."]}